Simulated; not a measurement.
{"conductor": "Al3Hf (D022)", "space_group": "I4/mmm (139)", "shape": "a free-standing (112) film", "atoms_in_the_bare_cut's_repeat": "Al15Hf5", "nominal_thickness_nm_at_r²SCAN's_lattice": 1.17, "series": ["The (112) films of Al3Hf (D022)", "Conductors' bare films of about 1.15 nm in thickness"], "about": "The ballistic conductance counts the channels that are open along the current, with the atoms at rest. It's the most that this perfect periodic structure could pass, with ideal contacts, and isn't a resistivity: a real line conducts far less once it's longer than a mean free path, and roughness can scatter its surface's states most.", "method": "Plane-wave PAW DFT in VASP, in r²SCAN, PBEsol, RPBE and PBEsol+SOC, at 450 eV, with the datasets Al and Hf_pv, about 15 Å of vacuum and no dipole correction. The structure is r²SCAN's, and in PBEsol and RPBE it's scaled evenly to that method's own bulk volume, without being relaxed again. PBEsol+SOC adds spin–orbit coupling to PBEsol's converged potential, without further self-consistency. The self-consistent run, which gives the work function, has a Gaussian smearing of 0.06 eV, and k-points that span 60 Å or more. In its fixed potential we took the bands and their slopes at 697 k-points in r²SCAN, on a mesh that is 3 times as fine near the Fermi level. Our own script then continued each level linearly across its cell of that mesh, found the chemical potential at 300 K, and averaged the number of open channels over the electrons' energies. The bulk's values are calculated likewise, along the same direction. The nominal thickness is that of a layer that holds the conductor's atoms at the bulk's mean volume for an atom. The excess energy is at 0 K, over as much of the bulk crystal as its atoms make. 1 fΩ m² is 10⁻¹⁵ Ω m², and one quantum is 77.5 µS.", "structure_found_by": "It's a flat cut through the crystal. It keeps r²SCAN's bulk lattice along its plane, in the shortest repeat. PBEsol relaxed all its atoms, both as cut and from a shaken start with no symmetry. The shaken one ended no lower, to within 7 meV, so r²SCAN then relaxed the other. Longer repeats and other packings weren't searched, so it needn't be the lowest form, and a real film might reconstruct or break up. r²SCAN's relaxation has 0.1 eV of smearing, and k-points that span 40 Å or more. With those it also tried a start with parallel moments and one with mixed signs. No moment of 0.1 μB stayed that lowers the cell by 3 meV, so the final runs start with no spin.", "tests": "Our sums gave free electrons' exact conductance within 1% in one, two and three dimensions, but they can miscount at a node or a small gap, usually upwards, unless the mesh there is very fine. Several metals' bulk conductances are within about 1% of those that a second code, our DFT code, gave by another method, and CoSi's and CuAl2's within 3%. A finer mesh moved most tested bulks' by at most about 1%. In seven films, of Cu, Ru, Mo, NiAl, MoP, CoSi and NbAs, a cutoff of 600 eV, 5 Å more vacuum, denser k-points or a finer mesh for the bands moved r²SCAN's conductance by at most 1.1%, its excess energy by 0.4% and its work function by 0.03 eV (0.7%). ", "lab_check": "The conductance hasn't been checked against measurements. The work functions missed our check, on 24 clean faces of ten elements, in films of 1.5 nm or more, against Derry, Kern and Worth's recommended values (as arXiv:1902.07811 quotes them). On average r²SCAN's were 0.28 eV (5.9%) off, PBEsol's 0.20 eV (4.2%) and RPBE's 0.41 eV (8.7%), mostly too low, where our mark was 5%. Their changes between faces were 38 to 43% off, against a mark of 35%, though about 89% had the right sign.", "results": {"r²SCAN": {"ballistic_conductance_along": {"[11-1]": {"in_quanta_of_2e2_over_h_per_nm_of_width": 6.42, "per_area_of_the_cross_section_per_fOhm_m2": 0.423, "the_bulk's_per_fOhm_m2": 0.485, "over_the_bulk's": 0.873, "quanta_with_the_chemical_potential_shifted_by_eV": {"-0.2": 5.62, "-0.1": 5.43, "+0.1": 6.99, "+0.2": 6.82}, "conductivity_over_the_bulk's_if_all_states_had_one_lifetime": 0.561}, "[1-10]": {"in_quanta_of_2e2_over_h_per_nm_of_width": 5.34, "per_area_of_the_cross_section_per_fOhm_m2": 0.353, "the_bulk's_per_fOhm_m2": 0.465, "over_the_bulk's": 0.757, "quanta_with_the_chemical_potential_shifted_by_eV": {"-0.2": 5.14, "-0.1": 4.69, "+0.1": 5.65, "+0.2": 5.33}, "conductivity_over_the_bulk's_if_all_states_had_one_lifetime": 0.453}}, "density_of_states_at_the_chemical_potential_per_eV_and_atom_of_the_conductor": 0.383, "the_bulk's_density_of_states": 0.289, "work_function_eV": 4.05, "excess_energy_eV_per_atom": 0.296, "excess_energy_per_nominal_surface_J_m2": 1.64}, "PBEsol": {"lengths_scaled_by": 0.999, "ballistic_conductance_along": {"[11-1]": {"in_quanta_of_2e2_over_h_per_nm_of_width": 6.49, "per_area_of_the_cross_section_per_fOhm_m2": 0.429, "the_bulk's_per_fOhm_m2": 0.485, "over_the_bulk's": 0.885, "quanta_with_the_chemical_potential_shifted_by_eV": {"-0.2": 5.8, "-0.1": 5.65, "+0.1": 7.1, "+0.2": 6.75}, "conductivity_over_the_bulk's_if_all_states_had_one_lifetime": 0.554}, "[1-10]": {"in_quanta_of_2e2_over_h_per_nm_of_width": 5.35, "per_area_of_the_cross_section_per_fOhm_m2": 0.353, "the_bulk's_per_fOhm_m2": 0.462, "over_the_bulk's": 0.764, "quanta_with_the_chemical_potential_shifted_by_eV": {"-0.2": 5.22, "-0.1": 4.78, "+0.1": 5.6, "+0.2": 5.34}, "conductivity_over_the_bulk's_if_all_states_had_one_lifetime": 0.442}}, "density_of_states_at_the_chemical_potential_per_eV_and_atom_of_the_conductor": 0.423, "the_bulk's_density_of_states": 0.31, "work_function_eV": 4.08, "excess_energy_eV_per_atom": 0.307, "excess_energy_per_nominal_surface_J_m2": 1.7}, "RPBE": {"lengths_scaled_by": 1.0134, "ballistic_conductance_along": {"[11-1]": {"in_quanta_of_2e2_over_h_per_nm_of_width": 6.35, "per_area_of_the_cross_section_per_fOhm_m2": 0.414, "the_bulk's_per_fOhm_m2": 0.474, "over_the_bulk's": 0.873, "quanta_with_the_chemical_potential_shifted_by_eV": {"-0.2": 5.9, "-0.1": 5.63, "+0.1": 7.04, "+0.2": 6.73}, "conductivity_over_the_bulk's_if_all_states_had_one_lifetime": 0.561}, "[1-10]": {"in_quanta_of_2e2_over_h_per_nm_of_width": 5.34, "per_area_of_the_cross_section_per_fOhm_m2": 0.347, "the_bulk's_per_fOhm_m2": 0.454, "over_the_bulk's": 0.765, "quanta_with_the_chemical_potential_shifted_by_eV": {"-0.2": 5.45, "-0.1": 4.84, "+0.1": 5.56, "+0.2": 5.36}, "conductivity_over_the_bulk's_if_all_states_had_one_lifetime": 0.444}}, "density_of_states_at_the_chemical_potential_per_eV_and_atom_of_the_conductor": 0.423, "the_bulk's_density_of_states": 0.316, "work_function_eV": 3.91, "excess_energy_eV_per_atom": 0.26, "excess_energy_per_nominal_surface_J_m2": 1.4}, "PBEsol+SOC": {"lengths_scaled_by": 0.999, "ballistic_conductance_along": {"[11-1]": {"in_quanta_of_2e2_over_h_per_nm_of_width": 6.01, "per_area_of_the_cross_section_per_fOhm_m2": 0.397, "the_bulk's_per_fOhm_m2": 0.48, "over_the_bulk's": 0.828, "quanta_with_the_chemical_potential_shifted_by_eV": {"-0.2": 5.46, "-0.1": 5.1, "+0.1": 6.88, "+0.2": 6.52}, "conductivity_over_the_bulk's_if_all_states_had_one_lifetime": 0.502}, "[1-10]": {"in_quanta_of_2e2_over_h_per_nm_of_width": 5.1, "per_area_of_the_cross_section_per_fOhm_m2": 0.337, "the_bulk's_per_fOhm_m2": 0.456, "over_the_bulk's": 0.738, "quanta_with_the_chemical_potential_shifted_by_eV": {"-0.2": 4.86, "-0.1": 4.43, "+0.1": 5.42, "+0.2": 5.13}, "conductivity_over_the_bulk's_if_all_states_had_one_lifetime": 0.429}}, "density_of_states_at_the_chemical_potential_per_eV_and_atom_of_the_conductor": 0.413, "the_bulk's_density_of_states": 0.309}}, "agreement_on_the_conductance_per_area": {"[11-1]": {"range_across_methods_as_percent_of_their_mean": 8, "it_is": "below the bulk's in every method"}, "[1-10]": {"range_across_methods_as_percent_of_their_mean": 5, "it_is": "below the bulk's in every method"}}, "inside_the_film": {"about": "In r²SCAN. The shares of the conductance along [11-1] weigh each state by its projections on the atoms' spheres, which favour d orbitals.", "layers": 5, "spacings_of_the_top_layers_in_the_bulk_and_here_A": [[2.349, 2.328], [2.349, 2.353], [2.349, 2.353]], "percent_of_the_conductance_by_layer_from_the_top": [["Al3Hf", 27.9], ["Al3Hf", 15.5], ["Al3Hf", 13.2], ["Al3Hf", 15.5], ["Al3Hf", 27.9]]}, "structure_in_r²SCAN": {"repeat_A": [[5.2206, 0.0, 0.0], [0.0, 5.5422, 0.0]], "currents'_directions": {"[11-1]": [1.0, 0.0, 0.0], "[1-10]": [0.0, 1.0, 0.0]}, "atoms_A": [["Al", 1.937, 4.216, 7.546], ["Al", 1.937, 1.326, 7.546], ["Al", 4.292, 2.771, 7.421], ["Hf", 4.562, 0.0, 7.564], ["Al", 3.415, 1.369, 9.864], ["Al", 3.415, 4.174, 9.864], ["Al", 0.823, 0.0, 9.879], ["Hf", 0.784, 2.771, 9.783], ["Al", 4.889, 4.157, 12.2], ["Al", 4.889, 1.386, 12.2], ["Al", 2.279, 2.771, 12.2], ["Hf", 2.279, 0.0, 12.2], ["Al", 1.142, 1.369, 14.536], ["Al", 1.142, 4.174, 14.536], ["Al", 3.734, 0.0, 14.521], ["Hf", 3.773, 2.771, 14.617], ["Al", 2.621, 4.216, 16.854], ["Al", 2.621, 1.326, 16.854], ["Al", 0.265, 2.771, 16.979], ["Hf", -0.004, 0.0, 16.836]]}, "run_times": ["r²SCAN relaxation of a bulk crystal, in VASP, 2 runs (4 atoms): 52 to 136 s each on 16 vCPUs (AMD EPYC).", "r²SCAN bands of a bulk crystal, in VASP (4 atoms): 878 s on 32 vCPUs (AMD EPYC).", "PBEsol relaxation of a bulk crystal, in VASP, 2 runs (4 atoms): 27 to 42 s each on 16 vCPUs (AMD EPYC, Intel Xeon).", "PBEsol bands of a bulk crystal, in VASP (4 atoms): 510 s on 32 vCPUs (AMD EPYC).", "RPBE relaxation of a bulk crystal, in VASP, 2 runs (4 atoms): 23 to 39 s each on 16 vCPUs (AMD EPYC, Intel Xeon).", "RPBE bands of a bulk crystal, in VASP (4 atoms): 536 s on 32 vCPUs (AMD EPYC).", "PBEsol bands with spin–orbit coupling of a bulk crystal, in VASP (4 atoms): 1,892 s on 32 vCPUs (AMD EPYC).", "PBEsol relaxation of a film, in VASP, 2 runs (20 atoms): 279 to 362 s each on 32 vCPUs (AMD EPYC).", "r²SCAN relaxation of a film, in VASP (20 atoms): 479 s on 32 vCPUs (AMD EPYC).", "r²SCAN single point of a film, in VASP, 2 runs (20 atoms): 500 to 505 s each on 32 vCPUs (AMD EPYC).", "r²SCAN bands of a film, in VASP (20 atoms): 6,222 s on 32 vCPUs (AMD EPYC).", "r²SCAN single point of a bulk crystal, in VASP (4 atoms): 1,009 s on 16 vCPUs (AMD EPYC).", "PBEsol bands of a film, in VASP (20 atoms): 2,675 s on 32 vCPUs (Intel Xeon).", "PBEsol single point of a bulk crystal, in VASP (4 atoms): 222 s on 16 vCPUs (AMD EPYC).", "RPBE bands of a film, in VASP (20 atoms): 4,968 s on 32 vCPUs (Intel Xeon).", "RPBE single point of a bulk crystal, in VASP (4 atoms): 391 s on 16 vCPUs (Intel Xeon).", "PBEsol bands with spin–orbit coupling of a film, in VASP (20 atoms): 15,855 s on 32 vCPUs (Intel Xeon)."]}